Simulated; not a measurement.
{"formula": "BaCa2Se3", "space_group": "P-3m1", "property": "effective masses", "method": {"name": "r²SCAN+rVV10 without spin–orbit coupling or phonons, as the bare bands' conductivity masses, averaged over each edge's carriers at 300 K", "program": "The DFT code and BoltzTraP2 26.3.1", "known_error": "In our tests against HSE06 with spin–orbit coupling, r²SCAN's mean masses were 8% off for the electrons of 12 semiconductors and 13% off for the holes of nine, which were mostly too light."}, "notes": ["A carrier's mass is the harmonic mean over directions.", "The distance to the next band is the least at one k-point, among the states within 0.1 eV of the edge.", "The remaining notes are on the crystal's structure and ground state.", "The gap in r²SCAN+rVV10 is typically 20 to 30% too narrow, by our tests."], "values": {"electron_mass_mₑ": 0.42, "electron_masses_by_direction_mₑ": {"in the ab plane": 0.41, "along c": 0.44}, "electron_density_of_states_mass_mₑ": 1.0, "effective_density_of_conduction_states_at_300_K_per_cm3": 2.7e+19, "conduction_bottom_at": "M", "distance_to_the_next_conduction_band_eV": 1.59, "hole_mass_mₑ": 0.72, "hole_masses_by_direction_mₑ": {"in the ab plane": 0.85, "along c": 0.55}, "hole_density_of_states_mass_mₑ": 0.7, "effective_density_of_valence_states_at_300_K_per_cm3": 1.5e+19, "valence_top_at": "Γ", "distance_to_the_next_valence_band_eV": 0.03}, "structure": {"cell": {"a": 4.334, "c": 10.692}, "sites": [["Ba", "1a", 0, 0, 0], ["Ca", "2d", "1/3", "2/3", 0.3449], ["Se", "1b", 0, 0, 0.5], ["Se", "2d", "1/3", "2/3", 0.8091]], "relaxed_in": "r²SCAN+rVV10", "starting_structure": "a calculated one from the Open Quantum Materials Database"}, "ground_state": {"method": "r²SCAN+rVV10", "program": "dft", "energy_above_hull_meV_per_atom": 37, "magnetic_order": "none"}, "run_times": {"this_property": ["r²SCAN+rVV10 single point with band energies, 2 runs (6 atoms, 81 k-points): 9 s (bands at 30 k-points) and 10 s (bands at 50 k-points) on 4 vCPUs (AMD EPYC).", "r²SCAN+rVV10 single point with band energies, 4 runs (6 atoms, 81 k-points): from 7 s to 19 s (both of those: bands at 320 k-points) on 16 vCPUs (AMD EPYC), summing to 47 s.", "BoltzTraP2, band interpolation and Boltzmann transport (6 atoms, 5 bands, 479 irreducible k-points): 31 s on 4 vCPUs (AMD EPYC).", "Together these used 16 vCPU-minutes."]}}